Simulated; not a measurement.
{"formula": "MgRh2Zn3", "space_group": "P2_1/m", "property": "Bader charges", "method": {"name": "r²SCAN, with Bader's analysis of the density", "program": "our DFT code", "known_error": "In our tests on over 100 crystals, our DFT code's and VASP's mean charges of an element differed by 0.01 e in the median, and by about 0.3 e at most, in perchlorates, where our DFT code's match a calculation with all the electrons."}, "notes": ["Sites are numbered by element in the order of the structure's list, and are given only where an element's atoms differ by 0.05 e or more.", "A Bader charge is not an oxidation state: in a salt it's usually smaller, and in an alloy it also counts how the atoms share the space.", "Our own script averages the atoms' charges, and gives any maximum of the density on a bond between two like atoms of a non-metal or metalloid to those atoms.", "Electrons between the atoms, as in an electride, count as an atom's unless the density has a maximum there."], "values": {"mean_charges_e": {"Mg": 1.59, "Rh": -0.99, "Zn": 0.13}, "charges_of_unlike_sites_e": {"Rh1": -1.06, "Rh2": -0.92}, "mean_basin_volumes_Å3": {"Mg": 5.3, "Rh": 19.8, "Zn": 13.2}}, "structure": {"cell": {"a": 5.218, "b": 4.066, "c": 7.968, "beta": 93.67}, "sites": [["Mg", "2e", 0.1164, 0.25, 0.2795], ["Rh", "2e", 0.1596, 0.25, 0.6185], ["Rh", "2e", 0.644, 0.25, 0.8838], ["Zn", "2e", 0.1505, 0.25, 0.9399], ["Zn", "2e", 0.6155, 0.25, 0.2158], ["Zn", "2e", 0.6507, 0.25, 0.5488]], "relaxed_in": "r²SCAN", "starting_structure": "a calculated one from the Alexandria database"}, "ground_state": {"method": "r²SCAN", "program": "our DFT code", "energy_above_hull_meV_per_atom": 23, "magnetic_order": "none"}, "run_times": {"this_property": ["Our DFT code, r²SCAN single point with Bader charges (12 atoms, 480 k-points): 18 s on 16 vCPUs (AMD EPYC)."]}}